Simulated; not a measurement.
{"formula": "PbMn(PO4)2", "space_group": "C2/m", "property": "band gap and magnetic moments under pressure", "method": {"name": "r²SCAN+U (U = 1.7 eV on Mn), from cells of slightly less and more volume with the shape and atoms relaxed, at 0 K", "program": "dft", "known_error": "In our tests of r²SCAN on nine mostly stiff crystals without moments, the gap's dE/d ln V was on average 1.0 eV from the measured one and its dE/dP 7 meV per GPa, though a soft crystal's error per GPa can be many times that, and those tests say nothing of a magnet's slopes."}, "notes": ["The slopes leave out spin–orbit coupling, which can change them.", "The remaining notes are on the crystal's structure and ground state.", "In our tests on oxides, the gap in r²SCAN with a U missed measured ones by 0.5 eV on average, and was about as often too wide as too narrow.", "r²SCAN+U can choose the wrong magnetic order, or give one to a crystal that really has none."], "structure": {"cell": {"a": 7.904, "b": 5.127, "c": 7.376, "beta": 93.91}, "sites": [["Pb", "2a", 0, 0, 0], ["Mn", "2c", 0, 0, 0.5], ["P", "4i", 0.3672, 0, 0.7048], ["O", "4i", 0.2324, 0, 0.547], ["O", "4i", 0.309, 0, 0.8957], ["O", "8j", 0.0186, 0.2541, 0.3143]], "relaxed_in": "r²SCAN+U (U = 1.7 eV on Mn)", "starting_structure": "a calculated one, made by putting other elements into a structure from the Materials Project or the Crystallography Open Database and relaxing it with the learned potential PET-OMat"}, "values": {"gap_slope_with_pressure_meV_per_GPa": 52.5, "gap_slope_with_log_volume_eV": -3.88, "least_direct_gap_slope_with_log_volume_eV": -3.3, "log_moment_slope_with_log_volume": 0.25, "hydrostatic_bulk_modulus_GPa": 74.1}, "ground_state": {"method": "r²SCAN+U", "program": "dft", "energy_above_hull_meV_per_atom": 0, "band_gap_eV": 2.1, "band_gap_with_spin_orbit_eV": 2.09, "magnetic_order": "antiferromagnetic"}, "notes_on_the_results": {"notes": ["With 2% less and more volume (steps of 0.02 in ln V), and the shape and atoms relaxed, in the same magnetic order, the pressure changes by +1.53 and −1.43 GPa, which is a bulk modulus of 74.1 GPa. Each 1% of volume changes a by 0.48%, b by 0.09% and c by 0.40%, and the angles too.", "The r²SCAN+U gap changes by +78 meV when squeezed and by −78 meV when stretched, so dE/d ln V is −3.88 eV and dE/dP is 52.5 meV per GPa.", "The least direct gap changes by +65 meV when squeezed and by −67 meV when stretched, so its dE/d ln V is −3.30 eV and its dE/dP is 44.6 meV per GPa.", "The integral of the spin density's size, which is 0.28 μB per atom, changes by −0.48% when squeezed and by +0.51% when stretched, so d ln m/d ln V is 0.25."]}, "run_times": {"this_property": ["r²SCAN+U relaxation in a fixed cell, 11 runs (24 atoms, 160 k-points, spin-polarised): from 30 s (3 steps) to 1.9 min (5 steps) on 16 vCPUs, summing to 13 min.", "r²SCAN+U single point with band energies, 3 runs (24 atoms, 160 k-points, bands at 83 k-points, spin-polarised): 22 to 61 s each on 16 vCPUs, summing to 2.1 min.", "Together these used 4.0 vCPU-hours."]}}